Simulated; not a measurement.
{"formula": "C23H29O4P", "space_group": "P1", "property": "orbital make-up of the electronic states", "method": {"name": "r²SCAN+rVV10, with Löwdin's projections of the states", "program": "our DFT code", "known_error": "In our tests on 61 crystals, our DFT code and VASP agreed within 0.05 eV on a centre and 1 point on a share nine times in ten, but another choice of orbitals often changes a share by 10 to 60% of itself, and typically moves a centre by 0.1 eV, or by 0.3 for an early metal's d and 0.7 for a metal's p."}, "notes": ["Our DFT code projects the states on free atoms' orbitals, made orthogonal by Löwdin's method, and our own script averages over energy, so counts and shares are approximate.", "A shell's centre is the mean energy of the middle 80% of its filled states, over all its element's atoms, and its marks are the means around their 10% and 90% points. Its count includes its share of the bonds, so a formally empty shell has one too.", "What a shell has below the lowest energy that is counted, as in the 2s bands of N, O and F, is left out, so its count can be short.", "Energies are from the valence-band top, and states are counted down to −12 eV. A shell may have gaps between its marks, so its centre is a mean and needn't be a level. Weight in a distant band can pull a mark far out, and the centre too.", "The shares of the highest filled and the lowest empty state are means over any states that are degenerate with them. Those within 0.3 eV can differ, since a flatter band nearby can outweigh that state.", "The rest of the states lies in shells that aren't named, such as most elements' outer s, or in no orbital, as between the atoms.", "The remaining notes are on the crystal's structure and ground state.", "In a crystal of molecules, the gap in r²SCAN+rVV10 was typically 35 to 45% narrower than by G₀W₀ in our tests."], "values": {"filled_shells": {"C 2p": {"electrons_per_atom": 2.9, "centre_eV": -3.89, "lower_mark_eV": -8.4, "upper_mark_eV": -0.6}, "H 1s": {"electrons_per_atom": 0.7, "centre_eV": -4.72, "lower_mark_eV": -9.9, "upper_mark_eV": -2.1}, "P 3p": {"electrons_per_atom": 1.6, "centre_eV": -5.0, "lower_mark_eV": -9.0, "upper_mark_eV": -1.9}, "O 2p": {"electrons_per_atom": 4.7, "centre_eV": -2.74, "lower_mark_eV": -7.0, "upper_mark_eV": -0.2}}, "shares_within_0.3_eV_of_the_valence_band_top_percent": {"C 2p": 61, "O 2p": 36, "H 1s": 1, "the rest": 2}, "shares_within_0.3_eV_of_the_conduction_band_bottom_percent": {"C 2p": 83, "P 3p": 4, "O 2p": 3, "H 1s": 1, "the rest": 9}, "shares_of_the_highest_filled_state_percent": {"O 2p": 69, "C 2p": 26, "H 1s": 3, "the rest": 2}, "shares_of_the_lowest_empty_state_percent": {"C 2p": 80, "P 3p": 6, "O 2p": 3, "H 1s": 1, "the rest": 10}}, "structure": {"cell": {"a": 5.806, "b": 8.389, "c": 11.076, "alpha": 82.79, "beta": 86.83, "gamma": 80.71}, "sites": [["C", "1a", 0, 0, 0], ["C", "1a", -0.0119, 0.2299, 0.3452], ["C", "1a", 0.0142, 0.9907, 0.7828], ["C", "1a", 0.0358, 0.0772, 0.4345], ["C", "1a", 0.1059, 0.0324, 0.8858], ["C", "1a", 0.1813, 0.5055, 0.9767], ["C", "1a", 0.1939, 0.2907, 0.2827], ["C", "1a", 0.317, 0.4367, 0.0898], ["C", "1a", 0.3116, 0.5222, 0.6314], ["C", "1a", 0.376, 0.6746, 0.631], ["C", "1a", 0.4017, 0.5709, 0.1475], ["C", "1a", 0.4518, 0.3845, 0.6856], ["C", "1a", 0.5147, 0.3032, 0.061], ["C", "1a", 0.5818, 0.6903, 0.6844], ["C", "1a", 0.6557, 0.4003, 0.7408], ["C", "1a", 0.7093, 0.8827, 0.9091], ["C", "1a", 0.7213, 0.5525, 0.7404], ["C", "1a", 0.7884, 0.7043, 0.3511], ["C", "1a", 0.8025, 0.9237, 0.0117], ["C", "1a", 0.8138, 0.917, 0.794], ["C", "1a", 0.875, 0.9537, 0.4393], ["C", "1a", 0.9523, 0.8285, 0.3517], ["C", "1a", 0.9563, 0.2357, 0.4815], ["H", "1a", 0.0317, 0.595, -0.001], ["H", "1a", 0.0707, 0.0352, 0.0796], ["H", "1a", 0.0861, 0.2868, 0.5241], ["H", "1a", 0.1, 0.0159, 0.6948], ["H", "1a", 0.1286, 0.7672, 0.3747], ["H", "1a", 0.1188, 0.408, 0.9372], ["H", "1a", 0.1519, 0.5121, 0.5886], ["H", "1a", 0.2196, 0.0293, 0.4459], ["H", "1a", 0.2607, 0.0907, 0.8757], ["H", "1a", 0.2561, 0.6669, 0.1636], ["H", "1a", 0.2934, 0.5643, 0.9085], ["H", "1a", 0.2675, 0.782, 0.5892], ["H", "1a", 0.4469, 0.2083, 0.0212], ["H", "1a", 0.4074, 0.2643, 0.6825], ["H", "1a", 0.4854, 0.5238, 0.2329], ["H", "1a", 0.5291, 0.6238, 0.0851], ["H", "1a", 0.5541, 0.8246, 0.9181], ["H", "1a", 0.6096, 0.2488, 0.1417], ["H", "1a", 0.6364, 0.3544, -0.0057], ["H", "1a", 0.6114, 0.7642, 0.3289], ["H", "1a", 0.6957, 0.0145, 0.4235], ["H", "1a", 0.7198, 0.8971, 0.1006], ["H", "1a", 0.7777, 0.6322, 0.4399], ["H", "1a", 0.765, 0.2927, 0.7829], ["H", "1a", 0.7771, 0.2618, 0.5151], ["H", "1a", 0.8477, 0.6205, 0.2839], ["H", "1a", 0.8297, 0.2496, 0.2946], ["H", "1a", 0.8818, 0.5641, 0.7819], ["H", "1a", 0.9676, 0.8955, 0.261], ["P", "1a", 0.6719, 0.8867, 0.6604], ["O", "1a", 0.1393, 0.3664, 0.1713], ["O", "1a", 0.3849, 0.2735, 0.3266], ["O", "1a", 0.4776, 0.0181, 0.6227], ["O", "1a", 0.8818, 0.8661, 0.5621]], "relaxed_in": "r²SCAN+rVV10", "starting_structure": "a measured one from the Crystallography Open Database"}, "ground_state": {"method": "r²SCAN+rVV10", "program": "our DFT code", "energy_above_hull_meV_per_atom": 155, "magnetic_order": "none"}, "notes_on_the_results": {"notes": ["The remaining notes are on the crystal's structure and ground state.", "Its volume ends 5% smaller than in the measured structure from which it began. The calculation leaves out thermal and zero-point expansion."]}, "run_times": {"this_property": ["Our DFT code, r²SCAN+rVV10 single point with density of states (57 atoms, 45 k-points, 350-point k-mesh for the density of states): 3.1 min on 16 vCPUs (AMD EPYC)."]}}